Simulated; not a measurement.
{"formula": "Cs2NbBr6", "space_group": "Fm-3m", "property": "Bader charges", "method": {"name": "r²SCAN+rVV10, with Bader's analysis of the density", "program": "our DFT code", "known_error": "In our tests on over 100 crystals, our DFT code's and VASP's mean charges of an element differed by 0.01 e in the median, and by about 0.3 e at most, in perchlorates, where our DFT code's match a calculation with all the electrons."}, "notes": ["A Bader charge is not an oxidation state: in a salt it's usually smaller, and in an alloy it also counts how the atoms share the space.", "Our own script averages the atoms' charges, and gives any maximum of the density on a bond between two like atoms of a non-metal or metalloid to those atoms.", "The remaining notes are on the crystal's structure and ground state.", "Without a U, the gap in r²SCAN+rVV10 of a compound with moments on an open d shell can be several times too narrow.", "r²SCAN+rVV10 can choose the wrong magnetic order, or give one to a crystal that really has none."], "caution": "The crystal's structure or ground state is in some doubt; see the notes after the results.", "structure": {"cell": {"a": 10.69}, "sites": [["Cs", "8c", 0.25, 0.25, 0.25], ["Nb", "4a", 0, 0, 0], ["Br", "24e", 0.2417, 0, 0]], "relaxed_in": "r²SCAN+rVV10", "starting_structure": "a calculated one, made by putting other elements into a structure from the Materials Project or the Crystallography Open Database and relaxing it with the learned potential PET-OMat"}, "values": {"mean_charges_e": {"Cs": 0.86, "Nb": 1.97, "Br": -0.61}, "mean_basin_volumes_Å3": {"Cs": 36.6, "Nb": 13.2, "Br": 36.4}}, "ground_state": {"method": "r²SCAN+rVV10", "program": "our DFT code", "energy_above_hull_meV_per_atom": 0, "magnetic_order": "ferromagnetic"}, "notes_on_the_results": {"notes": ["The remaining notes are on the crystal's structure and ground state.", "A distortion to a lower symmetry strains the crystal by up to 0.6% and shifts atoms by up to 0.01 Å, which is averaged out in the structure that is given."]}, "run_times": {"this_property": ["Our DFT code, r²SCAN+rVV10 single point with Bader charges (9 atoms, 5×5×5 k-mesh, spin-polarised): 66 s on 4 vCPUs (Intel Xeon)."]}}